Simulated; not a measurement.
{"fragment": "SiH2I2", "formula": "SiH2I2", "covered_by": "I*, 13 in the cell, or 8.3 a nm²", "face": "IrSi(011)", "about": "Part of a network of reactions for the thermal atomic layer deposition of IrSi on itself. The slab was cut from the crystal at rev-vdW-DF2's lattice (a = 5.556, b = 3.295, c = 6.265 Å), and is 7.4 Å thick, with its lowest 50% of atoms held and Si outermost. In rev-vdW-DF2 it had the lowest surface energy, by only 1 to 3%, of 38 endings of 9 low-index faces that aren't polar, each in its smallest cell, at chemical potentials midway between those of the film's equilibria with its two neighbouring solids. In rev-vdW-DF2's tests of this slab with Cl, CO and an adatom, a finer k-mesh than the energies' moved an energy of adsorption by up to 0.03 eV (1.6%), and more held layers by 0.07 eV (4.1%), where the percentages are of those energies' mean size.", "method": "Plane-wave PAW DFT in our DFT code. rev-vdW-DF2 made the structures and vibrations, from starts that learned potentials proposed, and r²SCAN+rVV10, optB88-vdW and RPBE are single points on those structures. optB88-vdW is close kin to rev-vdW-DF2, so their agreement shows little. RPBE has no dispersion, so it binds large fragments too weakly, to the slab and to each other. A star marks what is adsorbed. Energies are electronic, with no zero-point energy unless they say so. PET-MAD ran with D3 dispersion. The slab is Ir48Si48, with its lowest 48 atoms held, in a cell of 1.57 nm² by 27.5 Å, with a dipole correction. Its k-mesh is 2×2 shifted for structures and 2×2 shifted for energies, which are extrapolated from a Gaussian smearing of 0.2 eV. Each energy had a search for lower electronic states. rev-vdW-DF2's also tested for a magnet, and the other methods have spin only where it found one. In a bond or a structure the slab's atoms are marked (s) and the layer's (l), and z is from the slab's highest atom under the layer alone. Atoms count as bonded within 1.22 times the sum of their covalent radii plus 0.1 Å, and hollows of different stacking aren't told apart. Wavenumbers are with the slab held still, so by the reduced mass the stretch of a bond to one of its atoms is too low, by up to about half where that atom is much the lighter. The layer is held still too, so the stretch of a heavy atom's bond to one of its light atoms can be several times too low. The layer's copies are spectators, and whatever the equation names is added to them. Every structure has that same count, which stay whole on the slab but are arranged anew, and its energy is taken against the layer alone, as its own search arranged it, which needn't be the lowest way. What is added can squeeze the spectators into the rest of a small cell, which can cost more than on a wide face at this coverage. Only a metal atom that is added, bare or in a complex, may bond to spectators, and not if one of its ligands is their like. Any other bond to one counts as another species, and so as another step. Whether such a layer would form, or last at a process's temperature, isn't tested here.", "the_layer_alone_in_rev-vdW-DF2": {"copies_by_their_bonds": {"I to 1 Si": 6, "I to 2 Ir and 1 Si": 5, "I to 2 Ir": 2}}, "known_errors": ["Against 9 binding energies of H, O and small molecules on Ru, Rh and Ir, derived from measurements, the mean absolute error was 0.33 eV (29% of the mean size) in rev-vdW-DF2, 0.49 (43%) in r²SCAN+rVV10, 0.33 (29%) in optB88-vdW and 0.29 (25%) in RPBE. In rev-vdW-DF2, all of them were too strong. RPBE's error is mostly that of NH₃ and two alkanes, which it binds too weakly or not at all. In rev-vdW-DF2, 7 differences between them of over 0.2 eV (0.61 on average) were 25% off, and 100% had the right sign. So rev-vdW-DF2 missed our pass mark (0.2 eV and 25%, with differences under 50% off and 85% right in sign). Trends between faces are barely tested. No measured case had a halogen, a precursor or a large ligand, or was on Mo or a compound.", "That check is of clean faces. Among spectators only two values were checked, water's binding among O on Ru and CO's barrier to burning among O on Rh (with 0.44 of a layer, against the measured 0.5), and the mean absolute error was 0.18 eV (20% of the mean size) in rev-vdW-DF2, 0.33 (37%) in r²SCAN+rVV10, 0.18 (21%) in optB88-vdW and 0.27 (30%) in RPBE. These are too few for a pass.", "A lower arrangement may exist. A fragment that is no step's reactant has seldom had such a start.", "Of 161 random states and tops on covered faces, a search twice as long from another seed found one lower by over 0.1 eV for 29 (18%), by 1.12 eV at most, and only a higher one for 25. It found one for 1 of the 2 that had none.", "In 14 random cases with no spin in the narrower cells, VASP's r²SCAN+rVV10 gave the saddles' heights over their two ends within 0.008 eV of this program's on average (1.0% of their mean size), and 0.04 eV at worst."], "search": "The learned potential PET-MAD relaxed 56 starts, and then 32 changes to the lowest. The starts brought the free molecule down onto the layer or into a hole in it, or took its poses from the clean face, so a lower form may lie behind a barrier. Some were set aside, as two spectators came within bonding distance (24 starts). Another learned potential relaxed the lowest again. DFT relaxed 4 of the proposed structures.", "reaction": "SiH2I2(g) → SiH2I2*", "its_energy_eV": {"covered": {"rev-vdW-DF2": -0.54, "r²SCAN+rVV10": -0.61, "optB88-vdW": -0.69, "RPBE": 0.27, "range": "0.96 eV, 182% of their mean size (0.15 eV without RPBE)", "signs": "differ, but only by RPBE's"}, "clean": {"rev-vdW-DF2": -0.75, "r²SCAN+rVV10": -0.85, "optB88-vdW": -0.8, "RPBE": 0.25}}, "rise_from_the_clean_face_eV": {"rev-vdW-DF2": 0.2, "r²SCAN+rVV10": 0.24, "optB88-vdW": 0.11, "RPBE": 0.02, "range": "0.22 eV, 154% of their mean size (0.13 eV without RPBE)", "signs": "too near zero to tell"}, "in_rev-vdW-DF2": {"bonded": "it lies clear of the slab", "bonded_on_the_clean_face": "I to 1 Si", "bonds_to_the_slab_Å": "none, and the nearest contact is 5.16 Å", "own_bonds_Å": {"I1–Si2": 2.46, "Si2–H3": 1.49, "Si2–H4": 1.49, "Si2–I5": 2.46}, "bader_charge_e": 0.02, "bader_charges_e": {"I1": -0.5, "Si2": 2.27, "H3": -0.62, "H4": -0.62, "I5": -0.5}, "work_function_eV": {"the_layer_alone": 4.99, "with_it": 4.82}, "wavenumbers_cm-1": "13 18 21 28 31 59 81 307 370 475 636 751 892 2172 2195", "to_the_nearest_spectators_Å": ["I5–I(l) 4.01", "I1–I(l) 4.03", "I5–I(l) 4.13"], "structure_Å": "I1 0.00 0.00 4.86; Si2 -1.52 -1.68 5.81; H3 -1.71 -1.36 7.25; H4 -0.92 -3.02 5.61; I5 -3.74 -1.67 4.75; I(l) -2.04 -0.74 1.23; I(l) 0.38 1.91 1.33; I(l) -3.53 -3.89 1.27"}, "notes": ["SiH2I2* is bound differently on the clean face (I to 1 Si), so the two faces' values are of unlike states."], "doubts": ["Some of these results are doubtful; see the notes after them."], "notes_on_the_results": {"doubts": ["In rev-vdW-DF2 1 of 5 starts of SiH2I2* on the clean face didn't stay as they were. The lowest of those became SiHI2* + H*, 1.28 eV below the given state, which may be short-lived.", "On PET-MAD 29 of 112 starts of SiH2I2* on the clean face broke up, so it may split as it lands. Its state is only the lowest that stayed whole."]}, "run_times": ["a search for a fragment's layers with the learned potential PET-MAD (116 atoms): 2,342 s on 16 vCPUs (AMD EPYC).", "anneals by molecular dynamics, and relaxations with a learned potential, and not DFT (109 atoms): 118 s on one shared H100.", "relaxations with a learned potential, and not DFT, 2 runs (109 to 114 atoms): 1 to 2 s each on one shared H100.", "rev-vdW-DF2 relaxation of a slab in our DFT code, 8 runs (109 to 114 atoms): 211 to 583 s each on 16 vCPUs (AMD EPYC, Intel Xeon).", "rev-vdW-DF2 single point on a slab in our DFT code, with a search for lower electronic states, 4 runs (109 to 114 atoms): 64 to 1,193 s each on 16 vCPUs (AMD EPYC, Intel Xeon).", "a search for a fragment's poses with the learned potential PET-MAD (101 atoms): 644 s on 16 vCPUs (AMD EPYC).", "a search for a fragment's poses among spectators with the learned potential PET-MAD (114 atoms): 569 s on 16 vCPUs (Intel Xeon).", "r²SCAN+rVV10 single point on a slab in our DFT code, with a search for lower electronic states, 2 runs (109 to 114 atoms): 262 to 405 s each on 16 vCPUs (Intel Xeon).", "optB88-vdW single point on a slab in our DFT code, with a search for lower electronic states, 2 runs (109 to 114 atoms): 71 to 74 s each on 16 vCPUs (Intel Xeon).", "RPBE single point on a slab in our DFT code, with a search for lower electronic states, 2 runs (109 to 114 atoms): 35 to 46 s each on 16 vCPUs (AMD EPYC).", "rev-vdW-DF2 force constants of an adsorbate by finite differences in our DFT code (114 atoms): 771 s on 16 vCPUs (AMD EPYC)."]}